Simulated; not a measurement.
{"formula": "Ti6In2Ge", "space_group": "P-62m", "property": "a calculation that gave no result", "of": {"calculation": "magnetocrystalline anisotropy", "settings": {"functional": "r2SCAN", "self-consistent": false}}, "method": {"name": "magnetocrystalline anisotropy, for the crystal as relaxed in r²SCAN", "program": "dft"}, "notes": ["The remaining notes are on the crystal's structure and ground state.", "r²SCAN can give a metal moments that are too large, or that the real one lacks, and can choose the wrong order."], "caution": "The crystal's structure or ground state is in some doubt; see the notes after the results.", "structure": {"cell": {"a": 7.536, "c": 3.349}, "sites": [["Ti", "3f", 0.2566, 0, 0], ["Ti", "3g", 0.6313, 0, 0.5], ["In", "2c", "1/3", "2/3", 0], ["Ge", "1b", 0, 0, 0.5]], "relaxed_in": "r²SCAN", "starting_structure": "a calculated one from the Alexandria database"}, "ground_state": {"method": "r²SCAN", "program": "dft", "energy_above_hull_meV_per_atom": 53, "magnetic_order": "antiferromagnetic"}, "notes_on_the_results": {"notes": ["The anisotropy is not settled, since the spins' response to spin–orbit coupling could not be solved.", "The remaining notes are on the crystal's structure and ground state.", "In its magnetic order, a distortion strains the crystal by up to 0.4% and shifts atoms by up to 0.03 Å, which is averaged out in the structure that is given."]}, "run_times": {"this_calculation": ["r²SCAN single point with force-theorem magnetic anisotropy, stopped by an error (18 atoms, 135 k-points, spin-polarised): 8.8 min on 16 vCPUs (Intel Xeon)."]}}